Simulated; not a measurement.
{"material": "Ruddlesden–Popper Sr₄Ti₃O₁₀, as a (001) film at −3% biaxial strain", "wanted": "its permittivity, soft modes and gap, as a capacitor's dielectric", "series": ["Ruddlesden–Popper Sr₄Ti₃O₁₀, as a (001) film under biaxial strain: the strain changes", "Ruddlesden–Popper Srₙ₊₁TiₙO₃ₙ₊₁, as a (001) film at −3% biaxial strain: n changes"], "method": "Plane-wave PAW DFT in VASP 6.6.1 (a patched build, r10), at 0 K and without spin, in a neutral periodic cell, Sr₈Ti₆O₂₀. It has a cutoff of 600 eV, mostly the GW potentials, a correction for Pulay stress, and 16 k-points, moved a quarter of a step off Γ. The learned potential PET-MAD searched for distortions from 33 shaken starts, and PBEsol relaxed its lowest 3 minima and went on from the lowest. Each functional relaxed the atoms and the lattice itself, and went on downhill wherever a vibration at Γ was unstable, alone or with a strain, whose stiffness was taken from the learned potential. So only distortions with this cell's period were tried. The film is a bulk cell with no surfaces, which can stretch and shear out of its plane. Its strain is counted from the stress-free cell's lattice in the same functional, made tetragonal at its own volume, and is positive in tension. Force constants are by central differences: along all 99 directions in PBEsol, and along the soft and polar ones (18 in r²SCAN+rVV10 and 18 in the LDA) in the others, with PBEsol's between the rest. Optical permittivities and Born charges are by perturbation theory, which VASP doesn't have for meta-GGAs. So each permittivity that is labelled r²SCAN+rVV10 has that functional's structure and forces, but PBEsol's optical part and Born charges on that structure. For fields of 1 MV/cm, the atoms are relaxed at fixed strain under the field's forces on their zero-field Born charges, with the symmetry that the field leaves. Gaps are on a finer mesh through Γ. A hybrid's is for the r²SCAN+rVV10 structure, as PBEsol's gap there plus the hybrid's change from it on a coarse mesh. The dielectric-dependent hybrid is PBE0 with its share of exact exchange set to 1 over PBEsol's mean optical permittivity there.", "definitions": "Permittivities are relative and at fixed strain, for one domain with classical ions at 0 K, and have no part from moving walls, hopping defects or carriers. a, b and c are the conventional axes of the ideal Ruddlesden–Popper structure, as this cell deforms them. Where it shears them, values along a, b and c are along the three perpendicular directions that lie nearest to them. A mean is a third of the trace. A numerical range is for every force constant being 0.1 eV/Å² stiffer or softer, and a permittivity is given as over a value where a direction that carries a dipole is too flat to resolve. The permittivity between two fields is the change in electric displacement over the change in field, each applied to the relaxed cell. An axis's soft mode is the lowest transverse vibration that gives at least a tenth of the ions' permittivity along it, or else the one that gives most. Where several give about a tenth, a slight change in the forces can change which that is. Even with no strain, a film's plane can split equal vibrations, and so their share. A negative frequency is an imaginary one. A polar distortion is one that allows a polarisation which the ions on their ideal sites wouldn't, and may be only a dopant's off-centring. Shifts are from the nearest ideal sites, less the anions' mean shift. Their polarisation has no part from the electrons, and includes that of the atoms that move around a dopant or vacancy, which isn't ferroelectricity. Space groups hold within 0.012 Å, and coordinations are Hoppe's effective ones. A cell's framework is the bonds of the cations on Ti's sites, up to 1.3 times each one's mean length. The cell counts as its phase while it keeps most of the ideal framework's bonds, gains few others, and keeps roughly its shape, so it may be tilted, distorted, or rebuilt around a dopant.", "known_errors": ["Against measurements, where the first method is judged by marks that were set beforehand. In these checks alone, a cell with any polar distortion counts as having a 1/ε of 0, since none of the measured crystals is ferroelectric.", "1/ε of titanates and KTaO₃ at room temperature, in r²SCAN+rVV10, PBEsol and the LDA: 5 values are off by a mean 46%, 61% and 32%, or with signs −43%, −61% and −12% (mark 20%). That misses. Scored again afterwards, with each polar cell's own permittivity: 5 values are off by a mean 36%, 42% and 32%, or with signs −33%, −41% and −12%.", "1/ε of rutile, titanates and BaZrO₃ under 50 K, in r²SCAN+rVV10, PBEsol and the LDA: 6 values are off by a mean 32%, 49% and 31%, or with signs −27%, −49% and −2.7% (mark 20%). That misses.", "1/ε between undoped oxides or their axes, in r²SCAN+rVV10, PBEsol and the LDA: 20 changes are off by 23%, 24% and 26% of their mean size (mark 50%); the sign is right in 20, 20 and 20 of 20 (mark 80%). That passes. Scored again afterwards, with each polar cell's own permittivity: 20 changes are off by 24%, 26% and 26% of their mean size; the sign is right in 20, 19 and 20 of 20.", "Whether a crystal, alloy or strained film is ferroelectric when cold, in r²SCAN+rVV10, PBEsol and the LDA: it's right in 17, 15 and 17 of 19 (mark 80%). That passes.", "Anatase's soft mode under strain, with no measurement on strained rutile, in r²SCAN+rVV10, PBEsol and the LDA: 3 changes are off by 113%, 121% and 62% of their mean size (mark 50%); the sign is right in 3, 3 and 3 of 3 (mark 100%). That misses.", "SrTiO₃'s permittivity between ±1 MV/cm at room temperature, from a fit that is probably extrapolated, and which of two directions in rutile a field lowers more, in r²SCAN+rVV10, PBEsol and the LDA: 1 value is off by 39%, 54% and 17%, or with signs 39%, 54% and 17% (mark 30%); the sign is right in 1, 1 and 1 of 1 (mark 100%). That misses.", "Undoped oxides' soft modes at room temperature, in r²SCAN+rVV10, PBEsol and the LDA: 11 values are off by a mean 17%, 27% and 15%, or with signs −14%, −27% and −9% (mark 15%). That misses.", "Lattice constants from rutile to RuO₂, IrO₂ and SnO₂, in r²SCAN+rVV10, PBEsol and the LDA: 6 changes are off by 10%, 17% and 16% of their mean size (mark 20%); the sign is right in 6, 6 and 6 of 6 (mark 100%). That passes.", "Undoped oxides' lattice constants at room temperature, in r²SCAN+rVV10, PBEsol and the LDA: 12 values are off by a mean 0.2%, 0.3% and 1.2%, or with signs −0.2%, −0.3% and −1.2% (mark 0.5%). That passes.", "Undoped oxides' optical permittivity, which for the first method is PBEsol's on its structure, in r²SCAN+rVV10, PBEsol and the LDA: 7 values are off by a mean 15%, 16% and 15%, or with signs 15%, 16% and 15% (mark 10%). That misses.", "Undoped oxides' gaps, mostly optical ones, in HSE06, the dielectric-dependent hybrid, r²SCAN+rVV10, PBEsol and the LDA: 18 values are off by a mean 8%, 6%, 29%, 42% and 40%, or with signs −2.6%, 3.0%, −29%, −42% and −40% (mark 10%); 11 changes are off by 38%, 20%, 38%, 48% and 43% of their mean size (mark 50%); the sign is right in 10, 11, 10, 9 and 10 of 11 (mark 80%). That passes.", "A ferroelectric cell's permittivity is that of one frozen domain. So a dopant or strain that makes it more polar can lower it here, and yet raise it at room temperature, by bringing the Curie point nearer. No such permittivity has a check against measurements.", "A finer k-mesh moved a soft mode's force constant by up to 0.1 eV/Å² in rutile, anatase and SrTiO₃, which is about 3% of a permittivity of 100, and 30% of one of 1,000. Equivalent axes can differ by as much. Four cases were repeated whole on finer meshes, which moved their gaps by under 1%.", "In the first 63 repeats in Quantum ESPRESSO, with other potentials, PBEsol's 1/ε differed by a median 3%. Soft crystals differed more: KTaO₃'s permittivity was about 330 here and 2,500 there, and BaO's 109 and 75.", "The learned potential slightly favours polar forms. Of the first 135 cells that were searched again from another seed, two ended lower, by 1 and 4 meV per formula unit. "], "static_permittivity_normal_to_the_film": {"r²SCAN+rVV10": 63.1, "PBEsol": 67.9, "LDA": 54.3}, "static_permittivity_along_a_b_c": {"r²SCAN+rVV10": [63.2, 63.2, 63.1], "PBEsol": [72.5, 72.5, 67.9], "LDA": [59.6, 59.6, 54.3]}, "mean_static_permittivity": {"r²SCAN+rVV10": 63.2, "PBEsol": 71.0, "LDA": 57.9}, "optical_permittivity_along_a_b_c": {"PBEsol on the r²SCAN+rVV10 structure": [5.83, 5.83, 5.42], "PBEsol": [5.82, 5.82, 5.43], "LDA": [5.85, 5.85, 5.45]}, "normal to the film": {"static_permittivity's_numerical_range": {"r²SCAN+rVV10": [61.4, 65.1], "PBEsol": [65.8, 70.1], "LDA": [53.1, 55.7]}, "permittivity_between_fields_of_±1_MV_per_cm": {"r²SCAN+rVV10": 62.3, "PBEsol": 66.1, "LDA": 53.8}, "polarisation_gained_in_each_field_uC_per_cm2": {"r²SCAN+rVV10": [5.42, 5.42], "PBEsol": [5.76, 5.76], "LDA": [4.68, 4.68]}, "energy_stored_in_each_field_J_per_cm3": {"r²SCAN+rVV10": [2.7, 2.7], "PBEsol": [2.83, 2.83], "LDA": [2.32, 2.32]}}, "soft_mode_along_a_b_c_per_cm": {"r²SCAN+rVV10": [206, 206, 110], "PBEsol": [134, 134, 115], "LDA": [215, 215, 123]}, "its_share_of_the_ions'_permittivity": {"r²SCAN+rVV10": [0.16, 0.16, 0.12], "PBEsol": [0.1, 0.1, 0.2], "LDA": [0.13, 0.13, 0.14]}, "the_cell's_lowest_and_highest_optical_vibration_per_cm": {"PBEsol": [76, 865]}, "gap_eV": {"r²SCAN+rVV10": 2.63, "PBEsol": 2.25, "LDA": 2.29, "HSE06": 3.78, "dielectric-dependent hybrid": 3.83}, "dielectric-dependent_hybrid's_share_of_exact_exchange": 0.176, "space_group": {"r²SCAN+rVV10": "Cmce", "PBEsol": "Cmce", "LDA": "Cmce"}, "a_b_c_A": {"r²SCAN+rVV10": [3.777, 3.777, 28.816], "PBEsol": [3.77, 3.77, 28.779], "LDA": [3.734, 3.734, 28.542]}, "angles_deg": {"r²SCAN+rVV10": [90.0, 90.0, 90.0], "PBEsol": [90.0, 90.0, 90.0], "LDA": [90.0, 90.0, 90.0]}, "volume_per_formula_unit_A3": {"r²SCAN+rVV10": 205.49, "PBEsol": 204.52, "LDA": 198.93}, "mean_polar_shift_of_Ti_along_a_b_c_A": {"r²SCAN+rVV10": [0.0, 0.0, 0.0], "PBEsol": [0.0, 0.0, 0.0], "LDA": [0.0, 0.0, 0.0]}, "mean_angle_at_the_anions_that_join_octahedra_deg": {"r²SCAN+rVV10": 169.1, "PBEsol": 167.7, "LDA": 166.8}, "as_a_film": {"normal_along_a_b_c": [0.0, 0.0, 1.0], "mean_stress_in_the_plane_GPa": {"r²SCAN+rVV10": -9.6, "PBEsol": -8.9, "LDA": -9.4}, "energy_over_the_stress-free_cell_meV_per_formula_unit": {"r²SCAN+rVV10": 388.1, "PBEsol": 359.6, "LDA": 371.1}}, "what_explains_them_in_r²SCAN+rVV10": {"by_element": {"Sr": {"mean_bond_A": 2.651, "shortest_bond_A": 2.511, "coordination": 9.7, "largest_shift_A": 0.06, "mean_PBEsol_born_charge_along_a_b_c_e": [2.46, 2.46, 2.68]}, "Ti": {"mean_bond_A": 1.93, "shortest_bond_A": 1.901, "coordination": 5.9, "largest_shift_A": 0.03, "mean_PBEsol_born_charge_along_a_b_c_e": [7.37, 7.37, 5.76]}, "O": {"largest_shift_A": 0.29, "mean_PBEsol_born_charge_along_a_b_c_e": [-3.19, -3.19, -2.8]}}, "framework's_bonds": {"ideal": 36, "lost": 0, "new": 0}, "valence_edge": {"over_the_mean_potential_at_the_oxygen_cores_eV": 121.97, "elements'_shares": {"O": 0.96}}, "conduction_edge": {"over_the_mean_potential_at_the_oxygen_cores_eV": 124.6, "elements'_shares": {"Ti": 0.95}}}, "changes": {"from": "Ruddlesden–Popper Sr₄Ti₃O₁₀, as a (001) film at 0% biaxial strain", "1000 over the static permittivity normal to the film": {"r²SCAN+rVV10": -10.6, "PBEsol": -10.4, "LDA": -9.8, "methods_agree_on_the_sign": "yes"}, "1000 over the mean static permittivity": {"r²SCAN+rVV10": 10.4, "PBEsol": 12.1, "LDA": 10.5, "methods_agree_on_the_sign": "yes"}, "the permittivity between fields of ±1 MV/cm normal to the film": {"r²SCAN+rVV10": 24.5, "PBEsol": 26.3, "LDA": 18.3, "methods_agree_on_the_sign": "yes"}, "the gap, in eV": {"r²SCAN+rVV10": 0.36, "PBEsol": 0.37, "LDA": 0.41, "HSE06": 0.38, "dielectric-dependent hybrid": 0.38, "methods_agree_on_the_sign": "yes"}}, "r²SCAN+rVV10_structure": {"cell_A": [[3.777, 3.777, 0.0], [3.777, -3.777, 0.0], [-1.888, -1.888, -14.408]], "fractional_positions": {"Sr": "0.2041 0.5000 0.4083; 0.0691 0.5000 0.1382; 0.7041 0.0000 0.4083; 0.2959 0.0000 0.5917; 0.5691 0.0000 0.1382; 0.4309 0.0000 0.8618; 0.7959 0.5000 0.5917; 0.9309 0.5000 0.8618", "Ti": "0.3605 0.5000 0.7210; 0.1395 0.0000 0.2790; 0.8605 0.0000 0.7210; 0.0000 0.0000 0.0000; 0.6395 0.5000 0.2790; 0.5000 0.5000 0.0000", "O": "0.0828 0.2786 0.7228; 0.1400 0.7786 0.7228; 0.2913 0.5000 0.5826; 0.4307 0.5000 0.8615; 0.3600 0.2786 0.2772; 0.5828 0.2214 0.7228; 0.2087 0.0000 0.4174; 0.7913 0.0000 0.5826; 0.0693 0.0000 0.1385; 0.9307 0.0000 0.8615; 0.2883 0.2117 0.0000; 0.4172 0.7786 0.2772; 0.6400 0.7214 0.7228; 0.2117 0.7117 0.0000; 0.9172 0.7214 0.2772; 0.8600 0.2214 0.2772; 0.7087 0.5000 0.4174; 0.5693 0.5000 0.1385; 0.7117 0.7883 0.0000; 0.7883 0.2883 0.0000"}}, "run_times": ["a search with the learned potential PET-MAD, 2 runs (34 atoms): 131 to 167 s each on 16 vCPUs (AMD EPYC, Intel Xeon).", "PBEsol relaxation in VASP, 7 runs (34 atoms): 477 to 916 s each on 32 vCPUs (AMD EPYC, Intel Xeon).", "PBEsol forces on displaced atoms in VASP, 6 runs (34 atoms): 913 to 2,276 s each on 32 vCPUs (AMD EPYC, Intel Xeon).", "r²SCAN+rVV10 relaxation in VASP, 3 runs (34 atoms): 1,426 to 2,195 s each on 32 vCPUs (AMD EPYC, Intel Xeon).", "PBEsol permittivity and Born charges by perturbation theory in VASP, 3 runs (34 atoms): 2,073 to 3,519 s each on 32 vCPUs (AMD EPYC, Intel Xeon).", "r²SCAN+rVV10 forces on displaced atoms in VASP, 11 runs (34 atoms): 529 to 6,726 s each on 32 vCPUs (AMD EPYC, Intel Xeon).", "r²SCAN+rVV10 relaxation under constant forces in VASP, 2 runs (34 atoms): 1,368 to 1,738 s each on 32 vCPUs (AMD EPYC).", "r²SCAN+rVV10 levels on a fine mesh in VASP (34 atoms): 315 s on 32 vCPUs (Intel Xeon).", "PBEsol relaxation under constant forces in VASP (34 atoms): 544 s on 32 vCPUs (AMD EPYC).", "PBEsol levels on a fine mesh in VASP, 3 runs (34 atoms): 152 to 301 s each on 32 vCPUs (AMD EPYC, Intel Xeon).", "LDA relaxation in VASP, 2 runs (34 atoms): 523 to 623 s each on 32 vCPUs (AMD EPYC).", "LDA forces on displaced atoms in VASP, 6 runs (34 atoms): 296 to 3,485 s each on 32 vCPUs (AMD EPYC, Intel Xeon).", "LDA permittivity and Born charges by perturbation theory in VASP (34 atoms): 1,934 s on 32 vCPUs (Intel Xeon).", "LDA relaxation under constant forces in VASP (34 atoms): 433 s on 32 vCPUs (AMD EPYC).", "LDA levels on a fine mesh in VASP (34 atoms): 147 s on 32 vCPUs (Intel Xeon).", "HSE06 single point in VASP, 2 runs (34 atoms): 1,498 to 1,611 s each on 32 vCPUs (AMD EPYC, Intel Xeon).", "dielectric-dependent hybrid single point in VASP (34 atoms): 1,326 s on 32 vCPUs (AMD EPYC)."]}